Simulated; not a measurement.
{"formula": "K2U2O7", "space_group": "P2_1/c", "property": "infrared spectrum", "method": {"name": "r²SCAN, from the harmonic vibrations at Γ and the Born charges", "program": "dft", "known_error": "In our tests of r²SCAN on 200 measured infrared and Raman lines of 41 crystals, half of the frequencies were within 1.6% and nine in ten within 7%, soft ones worst, but no intensity was compared with a measurement."}, "notes": ["By symmetry, the optical modes are 15Ag + 15Bg, seen in Raman spectra alone; and 17Au + 16Bu, seen in infrared spectra alone.", "Only a few kinds of bond are examined in naming a mode's motion, so it may also stretch others.", "The lines are at their harmonic, transverse frequencies. Stability away from Γ wasn't calculated. Intensities are areas, averaged over directions and for a mole of the formula as it's written. A relative one has the largest as 100, and is null where symmetry forbids the line. Brackets give the direction of the field that is absorbed. Only the main shares of the kinetic energy are given.", "In our test on UO₂F₂, two programs' U–O stretches differed by 5 to 7%.", "The values leave out spin–orbit coupling.", "The remaining notes are on the crystal's structure and ground state.", "Where empty 5f levels set the gap, that in r²SCAN can be far narrower than a hybrid functional's, and we haven't tested it against measurement.", "With spin–orbit coupling a gap in r²SCAN is usually too narrow, so it needn't be nearer the real one than the gap without."], "caution": "Some of these results are doubtful; see the notes after them.", "structure": {"cell": {"a": 7.02, "b": 8.006, "c": 6.972, "beta": 109.76}, "sites": [["K", "4e", 0.4941, 0.1191, 0.2287], ["U", "4e", 0.0064, 0.6228, 0.7776], ["O", "2a", 0, 0, 0], ["O", "4e", 0.0173, 0.6383, 0.1098], ["O", "4e", 0.2748, 0.1376, 0.8155], ["O", "4e", 0.2876, 0.6202, 0.8713]], "relaxed_in": "r²SCAN", "starting_structure": "a measured one from the Crystallography Open Database"}, "values": {"infrared_active_lines": 33, "strongest_line_cm-1": 757, "its_intensity_km_per_mol": 2160, "total_intensity_km_per_mol": 9107, "highest_polar_longitudinal_frequency_cm-1": 876, "lines": [{"frequency_cm-1": 22, "symmetry": "Au (∥ b)", "relative_intensity": 4, "raman_active": false, "kinetic_energy": "O 57%, U 38%"}, {"frequency_cm-1": 73, "symmetry": "Au (∥ b)", "relative_intensity": 0, "raman_active": false, "kinetic_energy": "O 36%, U 33%, K 31%"}, {"frequency_cm-1": 75, "symmetry": "Ag", "relative_intensity": null, "raman_active": true, "kinetic_energy": "K 36%, O 35%, U 29%"}, {"frequency_cm-1": 80, "symmetry": "Ag", "relative_intensity": null, "raman_active": true, "kinetic_energy": "U 53%, K 33%"}, {"frequency_cm-1": 83, "symmetry": "Bg", "relative_intensity": null, "raman_active": true, "kinetic_energy": "U 63%, K 27%"}, {"frequency_cm-1": 84, "symmetry": "Au (∥ b)", "relative_intensity": 0, "raman_active": false, "kinetic_energy": "U 44%, K 43%"}, {"frequency_cm-1": 86, "symmetry": "Bu (⊥ b)", "relative_intensity": 1, "raman_active": false, "kinetic_energy": "U 49%, O 47%"}, {"frequency_cm-1": 92, "symmetry": "Ag", "relative_intensity": null, "raman_active": true, "kinetic_energy": "K 45%, U 44%"}, {"frequency_cm-1": 107, "symmetry": "Bg", "relative_intensity": null, "raman_active": true, "kinetic_energy": "K 71%, U 21%"}, {"frequency_cm-1": 109, "symmetry": "Bu (⊥ b)", "relative_intensity": 2, "raman_active": false, "kinetic_energy": "K 68%, O 25%"}, {"frequency_cm-1": 111, "symmetry": "Au (∥ b)", "relative_intensity": 0, "raman_active": false, "kinetic_energy": "K 66%, O 21%"}, {"frequency_cm-1": 122, "symmetry": "Bu (⊥ b)", "relative_intensity": 1, "raman_active": false, "kinetic_energy": "K 75%"}, {"frequency_cm-1": 125, "symmetry": "Ag", "relative_intensity": null, "raman_active": true, "kinetic_energy": "K 64%, U 28%"}, {"frequency_cm-1": 126, "symmetry": "Au (∥ b)", "relative_intensity": 0, "raman_active": false, "kinetic_energy": "O 86%"}, {"frequency_cm-1": 132, "symmetry": "Ag", "relative_intensity": null, "raman_active": true, "kinetic_energy": "U 45%, K 39%, O 16%"}, {"frequency_cm-1": 132, "symmetry": "Au (∥ b)", "relative_intensity": 1, "raman_active": false, "kinetic_energy": "K 71%, O 19%"}, {"frequency_cm-1": 141, "symmetry": "Bu (⊥ b)", "relative_intensity": 4, "raman_active": false, "kinetic_energy": "O 52%, K 44%"}, {"frequency_cm-1": 144, "symmetry": "Bg", "relative_intensity": null, "raman_active": true, "kinetic_energy": "K 69%, U 20%"}, {"frequency_cm-1": 154, "symmetry": "Bg", "relative_intensity": null, "raman_active": true, "kinetic_energy": "U 65%, K 21%"}, {"frequency_cm-1": 162, "symmetry": "Ag", "relative_intensity": null, "raman_active": true, "kinetic_energy": "U 58%, K 37%"}, {"frequency_cm-1": 163, "symmetry": "Au (∥ b)", "relative_intensity": 6, "raman_active": false, "kinetic_energy": "U 43%, O 39%, K 18%"}, {"frequency_cm-1": 167, "symmetry": "Bu (⊥ b)", "relative_intensity": 0, "raman_active": false, "kinetic_energy": "K 74%, O 24%"}, {"frequency_cm-1": 173, "symmetry": "Bg", "relative_intensity": null, "raman_active": true, "kinetic_energy": "K 85%"}, {"frequency_cm-1": 177, "symmetry": "Ag", "relative_intensity": null, "raman_active": true, "kinetic_energy": "O 54%, K 38%"}, {"frequency_cm-1": 179, "symmetry": "Au (∥ b)", "relative_intensity": 0, "raman_active": false, "kinetic_energy": "O 58%, K 34%"}, {"frequency_cm-1": 187, "symmetry": "Bu (⊥ b)", "relative_intensity": 2, "raman_active": false, "kinetic_energy": "O 71%, U 28%"}, {"frequency_cm-1": 190, "symmetry": "Bg", "relative_intensity": null, "raman_active": true, "kinetic_energy": "U 46%, O 38%, K 16%"}, {"frequency_cm-1": 206, "symmetry": "Bg", "relative_intensity": null, "raman_active": true, "kinetic_energy": "O 73%, U 18%"}, {"frequency_cm-1": 226, "symmetry": "Bg", "relative_intensity": null, "raman_active": true, "kinetic_energy": "O 96%"}, {"frequency_cm-1": 231, "symmetry": "Bu (⊥ b)", "relative_intensity": 0, "raman_active": false, "kinetic_energy": "O 97%"}, {"frequency_cm-1": 243, "symmetry": "Ag", "relative_intensity": null, "raman_active": true, "kinetic_energy": "O 98%"}, {"frequency_cm-1": 264, "symmetry": "Au (∥ b)", "relative_intensity": 23, "raman_active": false, "kinetic_energy": "O 87%"}, {"frequency_cm-1": 268, "symmetry": "Ag", "relative_intensity": null, "raman_active": true, "kinetic_energy": "O 86%"}, {"frequency_cm-1": 273, "symmetry": "Bu (⊥ b)", "relative_intensity": 34, "raman_active": false, "kinetic_energy": "O 88%"}, {"frequency_cm-1": 274, "symmetry": "Au (∥ b)", "relative_intensity": 1, "raman_active": false, "kinetic_energy": "O 88%"}, {"frequency_cm-1": 279, "symmetry": "Bg", "relative_intensity": null, "raman_active": true, "kinetic_energy": "O 89%"}, {"frequency_cm-1": 282, "symmetry": "Bu (⊥ b)", "relative_intensity": 9, "raman_active": false, "kinetic_energy": "O 91%"}, {"frequency_cm-1": 284, "symmetry": "Ag", "relative_intensity": null, "raman_active": true, "kinetic_energy": "O 86%"}, {"frequency_cm-1": 295, "symmetry": "Bg", "relative_intensity": null, "raman_active": true, "kinetic_energy": "O 92%"}, {"frequency_cm-1": 307, "symmetry": "Bu (⊥ b)", "relative_intensity": 0, "raman_active": false, "kinetic_energy": "O 95%"}, {"frequency_cm-1": 312, "symmetry": "Bu (⊥ b)", "relative_intensity": 2, "raman_active": false, "kinetic_energy": "O 89%"}, {"frequency_cm-1": 313, "symmetry": "Au (∥ b)", "relative_intensity": 2, "raman_active": false, "kinetic_energy": "O 97%"}, {"frequency_cm-1": 315, "symmetry": "Ag", "relative_intensity": null, "raman_active": true, "kinetic_energy": "O 99%"}, {"frequency_cm-1": 320, "symmetry": "Bg", "relative_intensity": null, "raman_active": true, "kinetic_energy": "O 83%, U 16%"}, {"frequency_cm-1": 333, "symmetry": "Ag", "relative_intensity": null, "raman_active": true, "kinetic_energy": "O 100%"}, {"frequency_cm-1": 350, "symmetry": "Au (∥ b)", "relative_intensity": 4, "raman_active": false, "kinetic_energy": "O 100%"}, {"frequency_cm-1": 360, "symmetry": "Bu (⊥ b)", "relative_intensity": 95, "raman_active": false, "kinetic_energy": "O 96%"}, {"frequency_cm-1": 365, "symmetry": "Bg", "relative_intensity": null, "raman_active": true, "kinetic_energy": "O 94%"}, {"frequency_cm-1": 370, "symmetry": "Bu (⊥ b)", "relative_intensity": 3, "raman_active": false, "kinetic_energy": "O 97%"}, {"frequency_cm-1": 377, "symmetry": "Au (∥ b)", "relative_intensity": 77, "raman_active": false, "kinetic_energy": "O 97%"}, {"frequency_cm-1": 410, "symmetry": "Au (∥ b)", "relative_intensity": 14, "raman_active": false, "kinetic_energy": "O 99%"}, {"frequency_cm-1": 468, "symmetry": "Ag", "relative_intensity": null, "raman_active": true, "kinetic_energy": "O 100%"}, {"frequency_cm-1": 542, "symmetry": "Au (∥ b)", "relative_intensity": 5, "raman_active": false, "kinetic_energy": "O 100%", "motion": "stretches U–O"}, {"frequency_cm-1": 552, "symmetry": "Bg", "relative_intensity": null, "raman_active": true, "kinetic_energy": "O 99%"}, {"frequency_cm-1": 563, "symmetry": "Bu (⊥ b)", "relative_intensity": 20, "raman_active": false, "kinetic_energy": "O 99%", "motion": "stretches U–O"}, {"frequency_cm-1": 746, "symmetry": "Bg", "relative_intensity": null, "raman_active": true, "kinetic_energy": "O 100%", "motion": "stretches U–O"}, {"frequency_cm-1": 755, "symmetry": "Ag", "relative_intensity": null, "raman_active": true, "kinetic_energy": "O 88%", "motion": "stretches U–O"}, {"frequency_cm-1": 756, "symmetry": "Au (∥ b)", "relative_intensity": 0, "raman_active": false, "kinetic_energy": "O 99%", "motion": "stretches U–O"}, {"frequency_cm-1": 756, "symmetry": "Au (∥ b)", "relative_intensity": 0, "raman_active": false, "kinetic_energy": "O 88%", "motion": "stretches U–O"}, {"frequency_cm-1": 757, "symmetry": "Bu (⊥ b)", "relative_intensity": 100, "raman_active": false, "kinetic_energy": "O 86%", "motion": "stretches U–O"}, {"frequency_cm-1": 761, "symmetry": "Bu (⊥ b)", "relative_intensity": 5, "raman_active": false, "kinetic_energy": "O 100%", "motion": "stretches U–O"}, {"frequency_cm-1": 768, "symmetry": "Bg", "relative_intensity": null, "raman_active": true, "kinetic_energy": "O 88%", "motion": "stretches U–O"}, {"frequency_cm-1": 776, "symmetry": "Ag", "relative_intensity": null, "raman_active": true, "kinetic_energy": "O 100%", "motion": "stretches U–O"}]}, "ground_state": {"method": "r²SCAN", "program": "dft", "energy_above_hull_meV_per_atom": 0, "magnetic_order": "none"}, "notes_on_the_results": {"notes": ["The second strongest line, at 360 cm⁻¹, is 95% as strong as the strongest, so a small error could make them change places.", "The Born charges, as means over directions and each element's atoms, are 1.29 for K, 5.77 for U and −2.02 for O. A line's dipole needn't follow from the mean Born charges, since their principal values run from 1.10 to 1.64 for K, from 4.80 to 6.93 for U and from −5.63 to −0.48 for O.", "The polar mode at 22 cm⁻¹ is so soft that a small error in the forces would move it far.", "The lowest vibration at Γ, at 22 cm⁻¹, is too near zero to tell whether the crystal would distort.", "The remaining notes are on the crystal's structure and ground state.", "Its volume ends 5% larger than in the measured structure from which it began, which is beyond the usual error.", "The crystal's relaxation began in space group P2_1 with 22 atoms in the primitive cell, and ended within 0.03 Å of the higher symmetry of space group P2_1/c."]}, "run_times": {"this_property": ["r²SCAN DFPT Γ-point phonons, permittivity and Born charges with their ground state (22 atoms, 40 k-points, 48-point k-mesh for the field's response in a reduced basis): 55 min on 16 vCPUs (Intel Xeon)."]}}